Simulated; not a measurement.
{"material": "amorphous Ti₅₉Si₄₁ oxide", "family": "optical oxide films and glasses", "design": {"base": "Ti", "second": "Si", "second_percent": 41, "third": null, "third_percent": 0, "fourth": null, "fourth_percent": 0}, "nominal_atomic_percent": {"O": 66.67, "Si": 13.67, "Ti": 19.67}, "method": "One cell of this glass, which learned potentials quenched from the melt and DFT then relaxed. One cell's values scatter about the glass's. Springs kept the hot anions from pairing. So fast a quench leaves more disorder than a real glass has, and the composition may really crystallise or unmix. VASP then calculated the cells in r²SCAN+rVV10 at one k-point, without spin. A cell counts as relaxed if no force is over 0.15 eV/Å. A learned potential proposes how the ions follow a strain or a field, and directions in which it slides are pinned. That can leave one cell's modulus a fifth too high. The moduli are Voigt's averages, an upper bound. Neighbours are counted within 1.32 times the cation's usual distance to its three nearest anions, and their means are over the cations. The mean bond length averages each kind of bond's median. The formation energy is from the elements' crystals and molecules, whose runs had their own cutoff and k-meshes, with no correction. The electrons' responses are plain r²SCAN's. The spectrum is of independent electrons on a finer mesh, with the empty bands raised by HSE06's shift. Tauc's line is fitted where α is 30,000 to 200,000 per cm, and no gap is given where it ends well below the cells' lowest transitions. The index is at 633 nm, from ε∞ in a finite field, with that spectrum's dispersion.", "check_against_measurements": {"summary": "Against measurements on dense films and bulk glasses of oxides and oxynitrides, this method's mean error, and its root-mean-square error in a change, were: density 1% low and 5% (45 cases); Young's modulus 18% low and 21% (29 cases); index 1% high and 3% (34 cases); dielectric constant κ 3% low and 37% (76 cases); Tauc gap 13% low and 23% (31 cases, and 1 with no value). Over amorphous materials of all sorts, they were 1% high and 2% for 50 bond lengths, and 1% high and 13% for 53 coordination numbers. No formation energy or thermal conductivity was compared.", "properties": {"density": {"bar": "met", "least_change_taken_as_resolved": "12%"}, "Young's modulus": {"bar": "missed, with an error in a change of 21% (23% among films), against a bar of 11% and 64% for predicting no change", "least_change_taken_as_resolved": "26%"}, "refractive index": {"bar": "missed, with an error in a change of 4.1% among films, against a bar of 3.5% and 19% for predicting no change", "least_change_taken_as_resolved": "7%"}, "dielectric constant κ": {"bar": "missed, with an error in a change of 37% (45% among films), against a bar of 15% and 90% for predicting no change", "least_change_taken_as_resolved": "57%"}, "Tauc gap": {"bar": "missed, with an error in a change of 23%, against a bar of 9% and 39% for predicting no change", "least_change_taken_as_resolved": "26%"}, "mean bond length": {"bar": "missed, with an error in a change of 2.7% among films, against a bar of 2% and 22% for predicting no change", "least_change_taken_as_resolved": "4%"}, "mean coordination number": {"bar": "missed, with an error in a change of 13% (15% among films), against a bar of 10% and 69% for predicting no change", "least_change_taken_as_resolved": "17%"}}}, "atoms_in_the_cell": {"O": 68, "Si": 14, "Ti": 20}, "density_g_per_cm3": 3.066, "youngs_modulus_gpa": 76.559, "mean_coordination": 4.588, "mean_bond_length_angstrom": 1.78, "formation_energy_ev_per_atom": -3.128, "bulk_modulus_gpa": 46.156, "shear_modulus_gpa": 31.286, "failures": [], "structure_from_the_learned_potential": {"cubic_cell_side_angstrom": 10.961, "positions_angstrom": {"O": [[7.955, 2.147, 9.737], [3.077, 0.459, 3.014], [2.128, 9.362, 4.312], [3.059, 2.74, 4.612], [4.006, 4.312, 8.264], [8.682, 2.341, 2.31], [10.772, 4.166, 1.693], [2.086, 1.06, 8.644], [2.616, 6.996, 3.543], [9.308, 5.442, 3.507], [10.374, 0.911, 7.375], [3.944, 10.153, 9.189], [5.366, 9.093, 0.246], [7.481, 4.674, 9.117], [1.205, 4.637, 4.254], [3.148, 5.947, 1.301], [5.178, 3.692, 5.769], [5.314, 6.325, 7.307], [0.433, 1.707, 4.249], [2.858, 7.737, 7.251], [8.002, 8.717, 1.582], [5.381, 2.42, 9.544], [6.397, 0.071, 9.982], [0.288, 2.436, 10.132], [9.234, 6.363, 1.14], [5.836, 7.031, 2.102], [2.223, 3.401, 2.1], [1.396, 2.859, 7.119], [2.67, 3.967, 10.608], [9.563, 3.393, 8.103], [8.701, 9.458, 8.178], [0.006, 9.571, 6.167], [9.693, 10.727, 1.945], [1.864, 0.482, 6.073], [0.978, 9.189, 1.886], [4.044, 4.945, 3.57], [2.116, 10.744, 10.941], [1.499, 5.407, 7.785], [6.512, 1.164, 4.867], [1.322, 9.577, 8.652], [6.498, 3.321, 3.329], [7.369, 7.131, 10.571], [6.128, 8.89, 8.58], [0.623, 1.381, 1.783], [7.373, 4.321, 1.049], [4.343, 8.941, 2.861], [10.49, 10.7, 10.273], [6.879, 10.119, 6.347], [2.911, 6.436, 9.657], [0.04, 7.594, 8.246], [3.088, 5.191, 5.943], [0.871, 7.16, 5.489], [10.252, 5.128, 6.271], [0.349, 5.179, 10.373], [8.648, 3.041, 5.047], [6.995, 2.864, 7.317], [9.805, 8.251, 10.495], [0.566, 6.468, 2.4], [6.904, 9.774, 3.634], [5.078, 5.285, 10.601], [4.61, 10.336, 4.943], [10.068, 8.454, 3.667], [5.416, 7.065, 4.838], [6.465, 1.872, 0.984], [9.448, 0.135, 4.37], [7.432, 7.658, 6.624], [7.246, 5.312, 5.615], [4.025, 1.724, 7.087]], "Si": [[8.022, 3.253, 8.538], [2.43, 1.569, 7.109], [8.626, 7.673, 0.462], [6.533, 1.626, 10.337], [3.839, 4.109, 4.968], [7.23, 2.971, 1.932], [6.216, 10.548, 4.95], [3.499, 10.052, 3.793], [2.392, 10.591, 9.362], [3.484, 5.355, 10.805], [5.42, 9.776, 9.727], [10.163, 5.582, 2.165], [6.349, 6.579, 6.098], [7.307, 9.041, 7.47]], "Ti": [[0.054, 2.346, 8.307], [0.527, 10.698, 0.862], [1.032, 6.295, 9.224], [6.844, 5.386, 10.648], [8.895, 9.662, 3.213], [0.012, 0.334, 5.772], [4.437, 6.825, 3.335], [5.07, 3.008, 7.827], [3.559, 6.041, 7.658], [2.073, 5.248, 2.742], [6.011, 8.768, 1.893], [2.059, 1.973, 3.281], [0.995, 3.589, 0.314], [1.042, 5.396, 5.882], [8.949, 4.81, 5.132], [1.177, 8.346, 6.92], [1.002, 8.193, 3.369], [10.018, 1.353, 2.958], [6.807, 2.89, 5.097], [10.262, 9.345, 9.105]]}}, "structure_relaxed_by_dft": {"cubic_cell_side_angstrom": 10.971, "positions_angstrom": {"O": [[7.961, 2.13, 9.729], [3.074, 0.444, 3.076], [2.201, 9.331, 4.441], [3.072, 2.762, 4.645], [3.978, 4.321, 8.235], [8.792, 2.491, 2.288], [0.082, 4.359, 1.754], [2.117, 1.026, 8.662], [2.629, 7.015, 3.444], [9.284, 5.371, 3.499], [10.405, 0.938, 7.393], [3.943, 10.105, 9.211], [5.361, 9.037, 0.263], [7.443, 4.66, 9.09], [1.218, 4.609, 4.249], [2.881, 5.83, 1.149], [5.203, 3.729, 5.761], [5.354, 6.333, 7.368], [0.437, 1.71, 4.247], [2.838, 7.732, 7.22], [7.991, 8.703, 1.595], [5.404, 2.469, 9.568], [6.338, 0.093, 10.092], [0.276, 2.407, 10.17], [9.26, 6.366, 1.142], [5.77, 7.019, 2.131], [2.297, 3.35, 2.082], [1.413, 2.862, 7.168], [2.7, 3.84, 10.491], [9.562, 3.406, 8.111], [8.746, 9.507, 8.215], [0.006, 9.614, 6.134], [9.676, 10.775, 1.94], [1.867, 0.509, 6.065], [0.987, 9.281, 2.004], [4.053, 4.965, 3.538], [2.132, 10.732, 0.002], [1.5, 5.392, 7.737], [6.543, 1.173, 4.829], [1.33, 9.552, 8.679], [6.572, 3.385, 3.344], [7.392, 7.125, 10.56], [6.181, 8.946, 8.623], [0.624, 1.412, 1.785], [7.393, 4.372, 1.005], [4.371, 8.976, 2.919], [10.53, 10.693, 10.313], [6.932, 10.157, 6.376], [2.89, 6.392, 9.586], [0.021, 7.604, 8.192], [3.12, 5.25, 5.904], [0.863, 7.191, 5.446], [10.3, 5.139, 6.285], [0.372, 5.119, 10.304], [8.676, 3.04, 5.109], [6.996, 2.836, 7.305], [9.834, 8.245, 10.53], [0.507, 6.594, 2.538], [6.916, 9.765, 3.666], [5.032, 5.312, 10.644], [4.647, 10.359, 5.016], [10.048, 8.501, 3.706], [5.474, 7.087, 4.912], [6.536, 1.913, 1.022], [9.432, 0.171, 4.373], [7.486, 7.685, 6.692], [7.301, 5.322, 5.697], [4.034, 1.735, 7.1]], "Si": [[8.015, 3.24, 8.531], [2.44, 1.564, 7.138], [8.632, 7.674, 0.465], [6.539, 1.653, 10.381], [3.863, 4.134, 4.948], [7.296, 3.046, 1.935], [6.251, 10.566, 4.978], [3.527, 10.068, 3.87], [2.403, 10.568, 9.393], [3.435, 5.277, 10.708], [5.422, 9.777, 9.78], [10.187, 5.653, 2.21], [6.404, 6.597, 6.175], [7.353, 9.084, 7.513]], "Ti": [[0.053, 2.379, 8.341], [0.552, 10.726, 0.906], [0.998, 6.278, 9.162], [6.815, 5.398, 10.613], [8.894, 9.701, 3.225], [0.01, 0.385, 5.775], [4.461, 6.835, 3.44], [5.072, 3.019, 7.837], [3.579, 6.065, 7.636], [1.988, 5.259, 2.68], [6.0, 8.757, 1.92], [2.086, 1.992, 3.304], [1.074, 3.556, 0.295], [1.064, 5.424, 5.842], [8.984, 4.807, 5.172], [1.163, 8.385, 6.891], [1.009, 8.238, 3.472], [10.028, 1.371, 2.953], [6.831, 2.896, 5.108], [10.297, 9.347, 9.15]]}}, "run_times": ["melt and quench on the learned potential PET-MAD-S 1.6 (with VASP's single points, to correct its pressure), 6 runs (99 to 102 atoms): 6,493 to 9,279 s each on 4 vCPUs (AMD EPYC).", "r²SCAN+rVV10 relaxation in VASP, 6 runs (99 to 102 atoms): 266 to 2,170 s each on 16 vCPUs (AMD EPYC, Intel Xeon).", "r²SCAN response to a field in VASP, 4 runs (102 atoms): 2,066 to 2,702 s each on 16 vCPUs (AMD EPYC).", "r²SCAN response to a field in VASP (again, by damped steps, as the Born charges had missed their sum rule), 3 runs (102 atoms): 1,413 to 3,300 s each on 16 vCPUs (AMD EPYC, Intel Xeon).", "r²SCAN+rVV10 force constants in VASP, 4 runs (102 atoms): 668 to 1,151 s each on 16 vCPUs (AMD EPYC, Intel Xeon).", "r²SCAN+rVV10 elastic constants in VASP, 6 runs (99 to 102 atoms): 997 to 2,091 s each on 16 vCPUs (AMD EPYC, Intel Xeon).", "HSE06 levels in VASP, 4 runs (102 atoms): 197 to 332 s each on 16 vCPUs (AMD EPYC, Intel Xeon).", "r²SCAN optical spectrum in VASP, 4 runs (102 atoms): 674 to 957 s each on 16 vCPUs (AMD EPYC)."]}